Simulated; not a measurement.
{"formula": "Sr3Ir2Sb3", "space_group": "Cmcm", "property": "Mössbauer parameters", "of": {"nucleus": "121Sb"}, "method": {"name": "r²SCAN+rVV10", "program": "dft", "known_error": "In our tests its isomer shifts missed 16 measured ones by 0.5 mm/s on average, and its quadrupole couplings missed 83 measured ones of various elements, three of them Sb's, by 10% in the median."}, "notes": ["The parameters are for atoms at rest. Velocities are for the γ ray of 37.13 keV. The coupling is eQVzz, for the ground level's tabulated quadrupole moment Q of −543 mb (Stone, IAEA, INDC(NDS)-0833, 2021). A site's number counts its element's sites in the structure's order.", "The isomer shift is against InSb, from the density at the nucleus by a straight line that is fitted to the measured shifts of 16 sites. In our tests that line put InSb itself at +0.47 mm/s, and not at zero. How well it ranks similar crystals hasn't been tested.", "Spin–orbit coupling is left out, which can move the gradients at and beside Ir and Sb. In our tests it moved some heavy elements' by next to nothing, and Bi's in Bi₂Se₃ by over half.", "Where the asymmetry is near 1, the signs and Vzz's axis say little."], "values": {"sites": {"Sb1": {"isomer_shift_mm_per_s": 1.59, "quadrupole_coupling_mm_per_s": -4.88, "Vzz_1e21_V_per_m2": 11.1, "asymmetry": 0.91, "Vzz_axis": "along c"}, "Sb2": {"isomer_shift_mm_per_s": 1.02, "quadrupole_coupling_mm_per_s": -8.41, "Vzz_1e21_V_per_m2": 19.2, "asymmetry": 0.07, "Vzz_axis": "at 79° to its shortest bond (to Ir)"}}, "mean_isomer_shift_mm_per_s": 1.21}, "structure": {"cell": {"a": 4.619, "b": 11.652, "c": 15.614}, "sites": [["Sr", "4c", 0, 0.1385, 0.25], ["Sr", "8f", 0, 0.4259, 0.1088], ["Ir", "8f", 0, 0.2894, 0.6022], ["Sb", "4c", 0, 0.8354, 0.25], ["Sb", "8f", 0, 0.1476, 0.0361]], "relaxed_in": "r²SCAN+rVV10", "starting_structure": "a calculated one from the Alexandria database"}, "ground_state": {"method": "r²SCAN+rVV10", "program": "dft", "energy_above_hull_meV_per_atom": 87, "magnetic_order": "none"}, "notes_on_the_results": {"notes": ["By Löwdin's projections, Sb1's valence shell holds 1.43 s and 3.71 p electrons, of which the p orbital along the axis of Vzz holds 1.15 electrons, and the two across it 1.28 each on average; Sb2's valence shell holds 1.50 s and 3.40 p electrons, of which the p orbital along the axis of Vzz holds 1.04 electrons, and the two across it 1.18 each on average. These counts move charge from anions to cations, so they compare only between sites with like neighbours, and to about 0.03 electron. In our tests an imbalance of under 0.2 electron followed the gradient poorly. In a few test crystals an s electron was worth about −19 mm/s of shift, and a p electron +1."]}, "run_times": {"this_property": ["r²SCAN+rVV10 single point with electric field gradients, 2 runs (16 atoms): 20 s (288 k-points) and 33 s (480 k-points) on 16 vCPUs.", "r²SCAN+rVV10 single point (16 atoms, 288 k-points): 50 s on 16 vCPUs (Intel Xeon).", "Together these used 27 vCPU-minutes."]}}